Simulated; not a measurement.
{"formula": "Ti6AgBi", "space_group": "Amm2", "property": "magnetic moments under pressure", "method": {"name": "r²SCAN, from cells of slightly less and more volume with the shape and atoms relaxed, at 0 K", "program": "dft", "known_error": "In our tests of r²SCAN on three strongly magnetic metals, the net moment's fall with pressure was within 12% of the measured one in two of them, but three times too small in YFe₂, and in 29 crystals whose d ln m/d ln V was 1 or more, another meta-GGA found no magnetic order in half, and typically differed by a factor of two in the rest."}, "notes": ["The values leave out spin–orbit coupling.", "The remaining notes are on the crystal's structure and ground state.", "r²SCAN can give a metal moments that are too large, or that the real one lacks, and can choose the wrong order."], "structure": {"cell": {"a": 4.767, "b": 6.198, "c": 9.823}, "sites": [["Ti", "2a", 0, 0, 0], ["Ti", "2b", 0.5, 0, 0.2669], ["Ti", "4d", 0, 0.2427, 0.7313], ["Ti", "4e", 0.5, 0.2273, 0.5462], ["Ag", "2a", 0, 0, 0.4696], ["Bi", "2b", 0.5, 0, 0.8073]], "relaxed_in": "r²SCAN", "starting_structure": "a calculated one from the Alexandria database"}, "values": {"log_moment_slope_with_log_volume": 1.8, "hydrostatic_bulk_modulus_GPa": 106}, "ground_state": {"method": "r²SCAN", "program": "dft", "energy_above_hull_meV_per_atom": 56, "magnetic_order": "antiferromagnetic"}, "notes_on_the_results": {"notes": ["With 2% less and more volume (steps of 0.02 in ln V), and the shape and atoms relaxed, in the same magnetic order, the pressure changes by +2.21 and −2.02 GPa, which is a bulk modulus of 106 GPa. Each 1% of volume changes a by 0.28%, b by 0.36% and c by 0.36%.", "The integral of the spin density's size, which is 0.81 μB per atom, changes by −3.62% when squeezed and by +3.58% when stretched, so d ln m/d ln V is 1.80.", "The remaining notes are on the crystal's structure and ground state.", "Against the structure on which the magnetic orders were first compared, the lowest one's relaxation shifts atoms by up to 0.11 Å."]}, "run_times": {"this_property": ["r²SCAN relaxation in a fixed cell, 6 runs (16 atoms, 320 k-points, spin-polarised): from 2.0 min to 3.4 min (both of those: 3 steps) on 16 vCPUs (Intel Xeon), summing to 16 min."]}}